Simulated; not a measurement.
{"formula": "CuScSnS4", "space_group": "Imma", "property": "band gap under pressure", "method": {"name": "r²SCAN, from cells of slightly less and more volume with the shape and atoms relaxed, at 0 K", "program": "dft", "known_error": "In our tests of r²SCAN on nine mostly stiff crystals without moments, the gap's dE/d ln V was on average 1.0 eV from the measured one and its dE/dP 7 meV per GPa, though a soft crystal's error per GPa can be many times that."}, "notes": ["The slopes leave out spin–orbit coupling, which can change them.", "The remaining notes are on the crystal's structure and ground state.", "r²SCAN puts Cu's and Ag's filled d levels too high, so such a compound's gap is typically 0.6 to 1.1 eV too narrow, and can close."], "structure": {"cell": {"a": 7.334, "b": 7.448, "c": 10.45}, "sites": [["Cu", "4e", 0, 0.25, 0.6342], ["Sc", "4c", 0.25, 0.25, 0.25], ["Sn", "4a", 0, 0, 0], ["S", "8h", 0, 0.0084, 0.2461], ["S", "8i", 0.2463, 0.25, 0.0006]], "relaxed_in": "r²SCAN", "starting_structure": "a calculated one from the Alexandria database"}, "values": {"gap_slope_with_pressure_meV_per_GPa": 15.1, "gap_slope_with_log_volume_eV": -1.21, "least_direct_gap_slope_with_log_volume_eV": -1.21, "hydrostatic_bulk_modulus_GPa": 79.6}, "ground_state": {"method": "r²SCAN", "program": "dft", "energy_above_hull_meV_per_atom": 3, "band_gap_eV": 0.23, "band_gap_with_spin_orbit_eV": 0.23, "magnetic_order": "none"}, "notes_on_the_results": {"notes": ["With 1% less and more volume (steps of 0.01 in ln V), and the shape and atoms relaxed, the pressure changes by +0.82 and −0.78 GPa, which is a bulk modulus of 79.6 GPa. Each 1% of volume changes a by 0.38%, b by 0.29% and c by 0.33%.", "The r²SCAN gap changes by +12 meV when squeezed and by −12 meV when stretched, so dE/d ln V is −1.21 eV and dE/dP is 15.1 meV per GPa.", "The gap stays direct, so the least direct gap has nearly the same slope."]}, "run_times": {"this_property": ["r²SCAN relaxation in a fixed cell, 6 runs (14 atoms, 5×5×5 k-mesh): from 6 s (2 steps) to 17 s (3 steps) on 16 vCPUs (AMD EPYC), summing to 70 s.", "r²SCAN single point with band energies, 3 runs (14 atoms, 72 k-points, bands at 91 k-points): 9 to 13 s each on 16 vCPUs (AMD EPYC), summing to 33 s.", "Together these used 27 vCPU-minutes."]}}